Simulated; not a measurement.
{"formula": "La8FeCu2", "space_group": "C2/m", "property": "relaxed structure and formation energy", "method": {"name": "r²SCAN", "program": "dft", "known_error": "On magnetic metals in our tests, it missed measured formation enthalpies by 0.08 eV per atom and volumes by 2% on average. Its competing phases and elements may have used any of our builds. Put on one zero, their energies agreed within 0.13 meV per atom in nine of ten, but about one magnetic run in fifty ended in another state."}, "notes": ["A learned potential took the relaxation's first steps, and DFT finished it. No distortion of lower symmetry was looked for, except any that an order of spins or orbitals brings, so the crystal may be unstable against one.", "The hull is built from a list of measured and predicted phases of these elements, in the same method. Most of those were relaxed by a learned potential and then loosely by DFT, which in a few left the potential's cell as it was.", "In our tests the cohesive energies of 22 transition metals missed by 0.4 eV per atom on average, and a compound carries its elements' errors in proportion.", "The states at the Fermi level are averaged over about 0.1 eV.", "A label such as La1 counts that element's sites, in the structure's order.", "The formation energy is relative to double hcp La, ferromagnetic bcc Fe and fcc Cu.", "Our list of phases has no other structure of this formula, so none was compared.", "r²SCAN puts the magnetic metals Cr, Fe and Co too low in energy beside many of their compounds, so one that has been made can seem unstable, most of all where that element is among its competing phases. In our tests, the formation energies of CoSb, Co₂P, Zr₂Co, HfCo₂, FeGe, FeSi and Cr₃Si lay about 0.1 to 0.2 eV per atom above measured ones, but those of Pt's alloys with Cr or Fe (CrPt₃, FePt, FePt₃ and Fe₃Pt) lay about as far below.", "r²SCAN can give a metal moments that are too large, or that the real one lacks, and can choose the wrong order."], "caution": "Some of these results are doubtful; see the notes after them.", "values": {"formation_energy_eV_per_atom": 0.053, "energy_above_hull_meV_per_atom": 116, "cohesive_energy_eV_per_atom": 3.94, "band_gap_eV": 0.0, "states_at_fermi_level_per_eV_per_atom": 0.92, "unenhanced_sommerfeld_coefficient_mJ_per_K2_per_mol_of_atoms": 2.16, "density_g_per_cm3": 6.25, "volume_Å3_per_atom": 31.24, "magnetic_order": "antiferromagnetic", "kind_of_order_is_decided_in_this_method": true, "net_moment_μB_per_formula_unit": 0.0, "dimensions_of_bonding": 3, "is_polar": false, "nearest_neighbours_Å": {"La–Fe": 2.69, "La–Cu": 2.91}, "neighbours": {"La1": "2 Cu at 3.07 Å (82° apart) and 10 La at 3.61 to 4.02 Å", "La2": "1 Fe at 2.87 Å, 2 Cu at 3.14 Å and 9 La at 3.69 to 4.02 Å", "La3": "2 Cu at 2.91 Å (87° apart) and 10 La at 3.61 to 4.02 Å [1 more Cu at 3.81 Å]", "La4": "2 Fe at 2.69 Å (97° apart), 1 Cu at 3.19 Å and 11 La at 3.57 to 4.02 Å", "Fe": "6 La (4 at 2.69 and 2 at 2.87 Å) [octahedron, angles 83 to 97°]", "Cu": "7 La at 2.91 to 3.19 Å"}, "energy_above_that_mixture_meV_per_atom": 116}, "structure": {"cell": {"a": 19.327, "b": 4.015, "c": 8.86, "beta": 91.76}, "sites": [["La", "4i", 0.0949, 0, 0.4968], ["La", "4i", 0.1485, 0, 0.9923], ["La", "4i", 0.2659, 0, 0.6719], ["La", "4i", 0.4999, 0, 0.7984], ["Fe", "2a", 0, 0, 0], ["Cu", "4i", 0.3401, 0, 0.2788]], "relaxed_in": "r²SCAN", "before_relaxation": {"source": "a calculated one from the Alexandria database", "space_group": "C2/m", "cell": {"a": 18.968, "b": 3.953, "c": 9.085, "beta": 92.97}, "sites": [["La", "4i", 0.0933, 0, 0.5085], ["La", "4i", 0.1504, 0, 0.9891], ["La", "4i", 0.2719, 0, 0.6673], ["La", "4i", 0.4955, 0, 0.8002], ["Fe", "2a", 0, 0, 0], ["Cu", "4i", 0.338, 0, 0.2712]]}}, "notes_on_the_results": {"notes": ["In its magnetic order, a distortion shifts atoms by up to 0.02 Å, which is averaged out in the structure that is given."]}, "run_times": {"relaxation_and_ground_state": ["The learned potential PET-OMat, first guess at the structure, which DFT may not use (11 atoms): 8 s on 4 vCPUs (AMD EPYC).", "r²SCAN single point, 3 runs (11 atoms): from 18 s (120 k-points, light settings) to 41 s (36 k-points, spin-polarised) on 4 vCPUs (AMD EPYC), summing to 93 s.", "r²SCAN single point, 21 runs (spin-polarised): from 23 s (11 atoms, 120 k-points, light settings) to 5.6 min (22 atoms, 160 k-points) on 16 vCPUs, summing to 38 min.", "r²SCAN relaxation, 6 runs (spin-polarised): from 1.8 min (11 atoms, 120 k-points, 6 steps) to 5.8 min (22 atoms, 60 k-points, 7 steps) on 16 vCPUs (AMD EPYC), summing to 18 min.", "r²SCAN single point with band energies (22 atoms, 144 k-points, bands at 184 k-points, spin-polarised): 5.4 min on 16 vCPUs (AMD EPYC).", "Together these used 17 vCPU-hours."]}}